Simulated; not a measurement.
{"formula": "Ca2CoFeO6", "space_group": "P-1", "property": "orbital make-up of the electronic states", "method": {"name": "r²SCAN+U (U = 2.3 eV on Co and 2.5 eV on Fe), with Löwdin's projections of the states", "program": "our DFT code", "known_error": "In our tests on eleven compounds of Cr to Ni, VASP's U, which acts on other orbitals than our DFT code's, gave the d states 1 to 9 points more of the valence edge, in one made the lowest empty state another band's, and moved the d states' centre up by up to 0.4 eV and the anion's p down by up to 0.6 in the five where those were compared, while another choice of orbitals often changes a share by 10 to 60% of itself."}, "notes": ["Our DFT code projects the states on free atoms' orbitals, made orthogonal by Löwdin's method, and our own script averages over energy, so counts and shares are approximate.", "A shell's centre is the mean energy of the middle 80% of its filled states, over all its element's atoms, and its marks are the means around their 10% and 90% points. Its count includes its share of the bonds, so a formally empty shell has one too.", "What a shell has below the lowest energy that is counted, as in the 2s bands of N, O and F, is left out, so its count can be short.", "Energies are from the Fermi level, and states are counted down to −12 eV. A shell may have gaps between its marks, so its centre is a mean and needn't be a level. Weight in a distant band can pull a mark far out, and the centre too.", "The U lowers the filled states of the shell that it acts on and raises the empty ones, so these figures depend on its size.", "Densities of states are of both spins, and are converged to about 5%, except beside narrow peaks and in dips. Those at the Fermi level are averaged over about 0.1 eV, so beside a steep edge they take in its tail.", "The rest of the states lies in shells that aren't named, such as most elements' outer s, or in no orbital, as between the atoms. Most metals' empty p shells aren't projected on, so their neighbours' counts and shares take in part of that weight.", "The empty d shell of Ca is projected on for the shares, and not for the counts.", "The d shell of Ca is wide enough to take in part of the neighbours' states, so its weight at the Fermi level can be too high.", "The remaining notes are on the crystal's structure and ground state.", "r²SCAN+U can choose the wrong magnetic order, or give one to a crystal that really has none."], "caution": "The crystal's structure or ground state is in some doubt; see the notes after the results.", "structure": {"cell": {"a": 5.254, "b": 5.286, "c": 5.315, "alpha": 119.42, "beta": 90.86, "gamma": 118.76}, "sites": [["Ca", "2i", 0.2574, 0.5081, 0.7584], ["Co", "1a", 0, 0, 0], ["Fe", "1f", 0.5, 0, 0.5], ["O", "2i", 0.1822, 0.9254, 0.6655], ["O", "2i", 0.2896, 0.0078, 0.2065], ["O", "2i", 0.2957, 0.5172, 0.214]], "relaxed_in": "r²SCAN+U (U = 2.3 eV on Co and 2.5 eV on Fe)", "starting_structure": "a calculated one from the Alexandria database"}, "values": {"filled_shells": {"Co 3d": {"electrons_per_atom": 6.8, "centre_eV": -5.28, "lower_mark_eV": -7.5, "upper_mark_eV": -1.7}, "Fe 3d": {"electrons_per_atom": 5.6, "centre_eV": -6.03, "lower_mark_eV": -7.5, "upper_mark_eV": -2.5}, "O 2p": {"electrons_per_atom": 5.1, "centre_eV": -2.84, "lower_mark_eV": -5.9, "upper_mark_eV": -1.0}}, "states_at_the_fermi_level_per_eV_per_atom": 0.039, "mean_states_per_eV_per_atom_in_ranges_from_the_fermi_level": {"−1.5 to 0 eV": 0.6, "−0.3 to 0 eV": 0.061, "0 to 0.3 eV": 0.053, "0 to 1.5 eV": 0.26}, "shares_at_the_fermi_level_percent": {"O 2p": 74, "Co 3d": 11, "Fe 3d": 10, "Ca 3d": 1, "the rest": 4}, "states_at_the_fermi_level_per_eV_per_atom_of_its_element": {"Ca 3d": 0.001, "Co 3d": 0.042, "Fe 3d": 0.04, "O 2p": 0.047}}, "ground_state": {"method": "r²SCAN+U", "program": "our DFT code", "energy_above_hull_meV_per_atom": 62, "magnetic_order": "ferromagnetic", "kind_of_order_is_decided_in_this_method": false}, "notes_on_the_results": {"notes": ["Within 1.5 eV of the Fermi level the density of states, per eV and atom and averaged over about 0.1 eV, is highest (1.11) at −1.20 eV. Within 1.5 eV of the Fermi level it is lowest (0.035) at +0.05 eV.", "The remaining notes are on the crystal's structure and ground state.", "The magnetic order is undecided, since the lowest states are too close to rank with confidence.", "The electrons with a U may settle in several states, and this is the lowest that a search found in this cell.", "The crystal comes out as a metal with its U, which suits insulators: a U favours moments, and an order of charges or orbitals that would open a gap can be missed."]}, "run_times": {"this_property": ["Our DFT code, r²SCAN+U single point with density of states, 2 runs (10 atoms, 576 k-points, 3,825-point k-mesh for the density of states, spin-polarised): 2.0 to 3.0 min each on 16 vCPUs (AMD EPYC).", "Of these, the runs added for the analysis of the shells (methods run: r²SCAN+U) used 32 vCPU-minutes.", "Of these, the runs added for the analysis of the Fermi level (methods run: r²SCAN+U) used 48 vCPU-minutes.", "A calculation may also rest on runs that weren't added for it."]}}